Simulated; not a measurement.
{"formula": "PdBi2", "space_group": "C2/m", "property": "optical response and colour of a metal", "method": {"name": "r²SCAN", "program": "dft", "known_error": "In our tests on 21 metals, its reflectance near 633 nm missed the measured one by 4 percentage points in the median, but by 19 to 28 in copper, TiN and AuAl₂, and in an earlier test by 38 in VN."}, "notes": ["The spectrum is that of independent particles, without local fields or spin–orbit coupling. The free electrons' damping isn't calculated, but taken as 0.1 eV. The transitions between bands are smeared by 0.1 eV, and their lifetimes, which would smooth peaks and dips, are left out.", "A reflectance is a flat surface's at normal incidence, and the colour is that of its mirror reflection in daylight. They and ε are means over polarisations. The film is free-standing and has that mean ε, and the sunlight is AM1.5G. The sphere is far smaller than the wavelength, and a value for a range is a mean over photon energy.", "The lowest plasmon is taken as the first energy at which ε₁ rises through zero with an ε₂ under 2, or under 5 if that zero is sharp. The strongest peak of energy loss can lie far higher. Over 8 eV ε₁ often grazes zero, so the plasmon can be many eV wide, and another zero could have counted. Its energy hasn't been tested against measurement.", "The remaining notes are on the crystal's structure and ground state.", "A real form can lie above another if it is made at high pressure or temperature. DFT can also misrank two forms, as r²SCAN puts rutile above anatase, and hcp Co above bcc."], "structure": {"cell": {"a": 12.876, "b": 4.298, "c": 5.719, "beta": 103.32}, "sites": [["Pd", "4i", 0.2221, 0, 0.33], ["Bi", "4i", 0.1607, 0, 0.8147], ["Bi", "4i", 0.427, 0, 0.7055]], "relaxed_in": "r²SCAN", "starting_structure": "a measured one from the Crystallography Open Database"}, "values": {"unscreened_plasma_energy_of_free_electrons_eV": 4.82, "least_unscreened_plasma_energy_over_polarisations_eV": 4.13, "polarisation_of_plasmon_and_onset": "in the direction in which the crystal conducts best", "lowest_plasmon_eV": 15.27, "interband_onset_eV": null, "reflectance_percent": {"450 nm": 65, "550 nm": 65, "633 nm": 65, "650 nm": 65}, "permittivity_at_633_nm": {"ε1": -8.3, "ε2": 28}, "interband_ε2": {"0.5 eV": 81, "0.75 eV": 59, "1 eV": 46, "1.25 eV": 39, "1.5 eV": 35, "2 eV": 28, "3 eV": 14, "5 eV": 5.8}, "plasmonic_quality_−ε1/ε2_at_633_nm": 0.29, "colour_CIELAB": {"L*": 84, "a*": 0, "b*": 0, "C*": 0}, "sunlight_absorbed_by_an_opaque_piece_percent": 33, "daylight_through_a_10_nm_film_percent": 16, "width_of_hyperbolic_range_eV": 0.0, "absorption_of_a_small_sphere_in_water_um2_per_um3": {"400 to 700 nm": 12, "700 to 1350 nm": 3.8}, "mean_interband_ε2_from_800_to_2500_nm": 50}, "ground_state": {"method": "r²SCAN", "program": "dft", "energy_above_hull_meV_per_atom": 18, "magnetic_order": "none"}, "notes_on_the_results": {"notes": ["The free electrons' plasma energy is 4.82 eV (5.1 along b, 5.1 nearly perpendicular to the ab plane and 4.1 at 6° from a). The plasmon is given for light polarised in the direction in which the crystal conducts best. With the transitions between bands, the lowest plasmon lies at 15.27 eV, where that polarisation's ε₁ rises through zero and ε₂, with the free electrons' part, is 0.89.", "For light polarised in the direction in which the crystal conducts best, the ε₂ of the transitions between bands is already over 1 at 0.3 eV, the lowest energy that is looked at, so no onset is given. A clear window, in which it stays under 1 just above the plasmon, is looked for only where the plasmon lies under 5 eV.", "At 633 nm, depending on the polarisation, the reflectance runs from 62 to 68%, a contrast of 6 points.", "The absorption of a small sphere of it in water has no strong, clear peak between 0.5 and 5 eV, but rises to 90 μm² per μm³ by 5 eV. The sphere's plasmon needs ε₁ near −3.5 and a small ε₂.", "The remaining notes are on the crystal's structure and ground state.", "The crystal lies 18 meV per atom above another structure of this formula, one from Alexandria in space group Fm-3m."]}, "run_times": {"this_property": ["r²SCAN single point with independent-particle optics (6 atoms, 420 k-points, 53 empty bands): 36 min on 4 vCPUs (AMD EPYC)."]}}